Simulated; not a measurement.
{"title": "Selective deposition: a molecule's loss from a full layer of Si(nPr)(OMe)₃ [trimethoxy(propyl)silane] on bare C54-TiSi₂(001), by H₂O [water]", "notation": "A star marks what is bound to the surface. Where an atom or a bond is called the face's, it may be the layer's.", "scope": "Only a few sorts of loss were searched, and “the by-product” is whatever leaves the layer. The co-reactant has to react within the layer. Any that splits elsewhere on the metal and diffuses in is left out. No other isomer of what leaves was searched.", "series": [{"series": "Selective deposition: a molecule's loss from a layer of Si(nPr)(OMe)₃ [trimethoxy(propyl)silane] on each surface, by H₂O [water]", "what_changes": "the surface"}, {"series": "Selective deposition: a molecule's loss from a layer of each inhibitor on bare C54-TiSi₂(001), by H₂O [water]", "what_changes": "the inhibitor"}, {"series": "Selective deposition: a molecule's loss from a layer of Si(nPr)(OMe)₃ [trimethoxy(propyl)silane] on bare C54-TiSi₂(001), by each co-reactant", "what_changes": "the co-reactant"}], "method": {"slab": "The slab was cut from the bulk crystal, with 4 atomic layers. The lowest 2 are held at the bulk's places. It carries a layer of SiC₅H₁₃O₂ and CH₃O from Si(nPr)(OMe)₃, held by Si–Si and O–Ti bonds (Si(nPr)(OMe)₃ → SiC₅H₁₃O₂* + CH₃O*), with 2 in the cell, or 1.3 per nm². Learned potentials proposed that packing, and it's full by our own criterion. For each sort of loss up to three molecules were tried, from the half that the potential finds better held (or the nearest pairs, for a disulfide), and the easiest is given. A weaker one may go sooner, and the last ones later. For this record DFT relaxed all but the 48 held atoms of the slab's 148 (Ti₃₂Si₆₆C₁₂H₃₂O₆), in a periodic cell of 12.55 by 12.62 Å at 98° (1.57 nm²) that is 27.5 Å high.", "dft": "Plane-wave PAW DFT, with a cutoff of 540 eV (around which the plane waves fade out), a 2×2 mesh of k-points shifted from Γ by 0.5 and 0.5 of a step, Gaussian smearing of 0.2 eV and a dipole correction. Each gas is one molecule in a box, at the same cutoff. Structures were converged on r²SCAN+rVV10's own forces, to 0.03 eV/Å unless a doubt says otherwise, by our optimiser, in which a learned potential only chooses the next point. Each energy is then a single point with a search for lower electronic states, magnetic ones included. The values in optB88-vdW, rev-vdW-DF2 and RPBE are such single points on r²SCAN+rVV10's structures, and not those methods' own minima or saddles. RPBE has no dispersion term, so can put a state that dispersion binds, as it does a large adsorbed molecule, far too high.", "search_for_poses": "The bound state is the lowest unreacted one that the searches for reactions met, so only places near the reacting sites were tried.", "search_for_reactions": "The sorts of reaction were chosen by rule, from the molecule's groups and the face's sites. Each was searched with the potential PET-MAD (PET-MAD-S 1.6, learned from r²SCAN without spin), with D3(BJ) added, from many docked starts at a few sites of each kind, by climbing from half-made bonds and by driving them. DFT followed the likeliest paths of the likeliest sorts, going by their tops and by how firmly their products are held. A product is its own path's, and a lower one may lie at another site. A saddle has a negative curvature in DFT, and was followed down on both sides. No barrier was searched for between the gas, the bound state and a path's own start. A lower path, or another reaction altogether, may exist.", "warnings": "The optimiser's points go through the program's interface for dynamics, which can warn of a trajectory's energy whenever the search jumps to an unrelated structure. A real change of electronic state at a given structure shows against its single point, and is then listed as a doubt.", "states": "All of these are r²SCAN+rVV10's, unless a key names another method. An atom's number is its place in the cell, and a bonded neighbour is any atom within about 1.3 times the sum of the covalent radii, which at a saddle can be a mere contact. Energies count from the surface before the step, with any arriving gas far away. An imaginary wavenumber is from DFT's curvature along a direction that the optimiser's model gave, so its size is a lower limit. Bader's charges are left out where their basins were doubtful, and on a slab with covalent bonds between like atoms, where their signs can mislead. Löwdin's are on another scale, and are too positive by the electrons that their orbitals miss, as their mean shows. Where a molecule has no bound empty level, its LUMO is a state of its box. A d band's centre is taken from 10 eV below the Fermi level to 5 eV above. The dipole is the whole cell's, and is positive where its positive end is on top. Lists of vibrations hold the other atoms still, and so can give a smaller imaginary one. Positions are those of the molecule and the atoms that hold it, with the vacuum along +z."}, "known_errors": ["This method's transition states missed our check against measurements: r²SCAN+rVV10 put 18 of 19, mostly of small molecules on silicon and metals, lower against the gas than experiments do, and was off by 0.38 eV on average (76% of their mean size, or 3.7 decades in a rate at 250 °C), and rev-vdW-DF2 by 0.30 eV (59%). A second check judged r²SCAN+rVV10's mean errors by pass marks that we fixed beforehand. Its measurements are mostly of small molecules, and its desorptions mostly of weakly bound ones, near 200 K. The 55 free-energy barriers to desorption from metals were 22% off, mostly too high, which passes, but is no better than guessing one value for all (rev-vdW-DF2 was 30% off, mostly too low, and misses). Without Au and Ag r²SCAN+rVV10's error is 32%, which would miss. The 31 on bare oxides and graphite were 18% off, which passes (rev-vdW-DF2 was 29% off, and misses). The 20 prefactors of desorption were 1.5 decades off, mostly too high, which only just passes, but is no better than guessing one value for all. The 16 free-energy barriers to a first reaction on metals were 26% off, mostly too low, which misses (rev-vdW-DF2 was 26% off, mostly too low, and misses). The 14 free-energy barriers to a layer's decomposition on metals were 51% off, mostly too high, which misses, and is no better than guessing one value for all (rev-vdW-DF2 was 50% off, and misses). The worst was four times too high, in a perfect layer that left its fragments no free site, and 3 more layers gave no value. The 10 chances that a precursor reacts at a collision were 4.2 decades off, too high in 8, which misses, and is no better than guessing one value for all (rev-vdW-DF2 was 4.0 decades off, too high in 8, and misses). About half of those references are our estimates from the dose that saturates a face, whereas the calculation is for its best site. The 12 chances that H₂ or CH₄ reacts at a collision with a metal were 1.6 decades off, too high in 12, which passes (rev-vdW-DF2 was 1.0 decades off, too high in 10, and passes). The 43 full layers' densities were 27% off, which misses. On metals the outcome was right for 42 of 43 molecules that react on heating, and 18 of 27 that leave whole, which misses. Another 5 of its slowest cases hadn't ended. No rate was checked for a precursor of Mo, Ru or Hf, on a native oxide, or for any precursor on a layer.", "Outside the rates, energies are electronic ones, extrapolated to no smearing, with no zero-point, thermal or entropy terms and no spin–orbit coupling. They hold for this slab and coverage, and the slab's size wasn't varied for this case.", "The layer is one small, perfect patch, and its neighbours' rearranging adds noise to every energy. A molecule beside a gap, a step or an earlier loss may go much sooner. One that has made further bonds to the face or to its neighbours, which this layer leaves out, may go much later.", "These are calculated steps on ideal slabs, and no forecast of whether or where a film grows, even where the methods agree. A rule that we built on such steps called 22 of 50 published cases of selective deposition rightly (44%), where always saying “no selectivity” gets 25.", "The TiSi₂(001) slab isn't in its lowest form. The values here count from the slab as it was prepared, unless they say otherwise. We didn't test whether a state has taken a lower form."], "binding": {"value": {"quantity": "adsorption energy, which is negative where it binds. With its sign turned it's the barrier to desorption, if none lies in the way of adsorption", "eV": {"r²SCAN+rVV10": -0.91, "optB88-vdW": -0.86, "rev-vdW-DF2": -0.81, "RPBE": -0.56}, "agreement": "The slab's 3 methods with dispersion agree on the sign, and span 0.10 eV, or 11% of r²SCAN+rVV10's value. RPBE, without dispersion, has the same sign as r²SCAN+rVV10."}, "held_by": "1 bond between its O and the face's Ti", "shortest_distances_Å": {"its O to the face's Ti": 2.23}, "states": {"the surface alone": {"bonded_neighbours_Å": {"Ti80": "8 Si at 2.51 to 2.80"}, "loewdin_charges_e": {"Ti80": 0.57, "mean of all atoms": 0.06}, "work_function_eV": 2.71, "d_band_centres_from_the_fermi_level_eV": {"Ti80": 0.67}, "dipole_e_Å": 1.0}, "the free molecule": {"bonded_neighbours_Å": {"O149": "H150 0.96, H151 0.96", "H151": "O149 0.96"}, "loewdin_charges_e": {"O149": -0.73, "H151": 0.43, "mean of all atoms": 0.04}, "homo_lumo_gap_eV": {"r²SCAN+rVV10": 7.22}}, "the bound molecule": {"bonded_neighbours_Å": {"Ti80": "O149 2.23, 8 Si at 2.55 to 2.82", "O149": "H150 0.97, H151 0.97, Ti80 2.23", "H151": "O149 0.97"}, "loewdin_charges_e": {"Ti80": 0.63, "O149": -0.64, "H151": 0.41, "mean of all atoms": 0.06}, "work_function_eV": 2.69, "dipole_e_Å": 1.01}}, "vibrations": {"method": "r²SCAN+rVV10, harmonic, with imaginary wavenumbers written as negative", "moving_atoms": "H2O", "zero_point_energy_less_the_reactants_eV": 0.08, "wavenumbers_per_cm": [3713, 3579, 1572, 545, 523, 279, 189, 160, 124]}, "positions_Å": "Ti80 12.16 -2.42 12.45; O149 12.17 -2.67 14.67; H150 13.03 -3.02 14.94; H151 11.56 -3.42 14.69"}, "reactions": [{"sort": "the group's replacement by the co-reactant", "equation": "C₅H₁₃O₂Si* + H₂O → C₅H₁₄O₂Si + OH*", "reacting_bonds": {"where_the_path's_search_began": "at a Si atom bonded to four Si and four Ti, for the first molecule that was tried", "bonds_to_form": ["H150–Si97"], "bonds_to_break": ["O149–H150", "Si97–Si86"], "pairs_that_the_search_drew_together": ["O149–Si86"], "bonds_free_to_break_or_stay": ["O109–Ti78", "O114–Ti73"]}, "outcome": "One saddle was found on the path.", "values": [{"quantity": "barrier, from the bound molecule to the highest saddle", "eV": {"r²SCAN+rVV10": 0.75, "optB88-vdW": 0.64, "rev-vdW-DF2": 0.64, "RPBE": 0.68}, "agreement": "The slab's 3 methods with dispersion span 0.11 eV, or 15% of r²SCAN+rVV10's value."}, {"quantity": "energy of the highest saddle, from the reactants apart", "eV": {"r²SCAN+rVV10": -0.17, "optB88-vdW": -0.22, "rev-vdW-DF2": -0.17, "RPBE": 0.12}, "agreement": "The slab's 3 methods with dispersion agree on the sign, and span 0.05 eV, or 29% of r²SCAN+rVV10's value. RPBE, without dispersion, has the opposite sign to r²SCAN+rVV10."}, {"quantity": "reaction energy with all the products on the surface, from the reactants apart", "eV": {"r²SCAN+rVV10": -0.92, "optB88-vdW": -0.99, "rev-vdW-DF2": -0.83, "RPBE": -0.65}, "agreement": "The slab's 3 methods with dispersion agree on the sign, and span 0.16 eV, or 17% of r²SCAN+rVV10's value. RPBE, without dispersion, has the same sign as r²SCAN+rVV10."}, {"quantity": "reaction energy with the by-product in the gas, from the reactants apart", "eV": {"r²SCAN+rVV10": 0.6, "optB88-vdW": 0.65, "rev-vdW-DF2": 0.57, "RPBE": -0.98}, "agreement": "The slab's 3 methods with dispersion agree on the sign, and span 0.08 eV, or 13% of r²SCAN+rVV10's value. RPBE, without dispersion, has the opposite sign to r²SCAN+rVV10."}, {"quantity": "desorption energy of the by-product, which includes the surface's relaxation afterwards, with no barrier searched for", "eV": {"r²SCAN+rVV10": 1.52, "optB88-vdW": 1.65, "rev-vdW-DF2": 1.4, "RPBE": -0.33}, "agreement": "The slab's 3 methods with dispersion agree on the sign, and span 0.25 eV, or 16% of r²SCAN+rVV10's value. RPBE, without dispersion, has the opposite sign to r²SCAN+rVV10."}], "states": [{"state": "the path's start", "is": "a minimum", "energy_eV": -0.8, "lengths_Å": {"H150–Si97": 3.57, "O149–H150": 0.97, "Si97–Si86": 2.3, "O149–Si86": 3.51, "O109–Ti78": 2.24, "O114–Ti73": 2.28}, "other_bonds_since_the_reactants": "Ti80–O149 formed"}, {"state": "the saddle", "is": "a saddle", "energy_eV": -0.17, "lengths_Å": {"H150–Si97": 1.8, "O149–H150": 1.24, "Si97–Si86": 2.76, "O149–Si86": 3.12, "O109–Ti78": 2.23, "O114–Ti73": 2.25}, "angles_deg": {"O149–H150–Si97": 176, "Si86–Si97–H150": 63}, "imaginary_wavenumber_per_cm": 1091, "bonded_neighbours_Å": {"Ti73": "O114 2.25, 8 Si at 2.59 to 2.82", "Ti78": "O109 2.23, 8 Si at 2.62 to 2.86", "Si86": "Si64 2.41, Si90 2.57, Si96 2.64, Si97 2.76, Ti54 2.57, Ti80 2.58, Ti78 2.74, Ti73 2.82", "Si97": "O114 1.73, O109 1.74, H150 1.80, C100 1.90, Si86 2.76", "O109": "C108 1.45, Si97 1.74, Ti78 2.23", "O114": "C113 1.45, Si97 1.73, Ti73 2.25", "O149": "H151 0.97, H150 1.24, Ti80 2.02", "H150": "O149 1.24, Si97 1.80"}, "loewdin_charges_e": {"Ti73": 0.68, "Ti78": 0.68, "Si86": -0.14, "Si97": 1.01, "O109": -0.56, "O114": -0.56, "O149": -0.67, "H150": 0.18, "mean of all atoms": 0.06}, "work_function_eV": 2.8, "dipole_e_Å": 0.91, "other_bonds_since_the_reactants": "Ti80–O149 formed"}, {"state": "the path's end", "is": "a minimum", "energy_eV": -0.92, "lengths_Å": {"H150–Si97": 1.46, "O149–H150": 2.32, "Si97–Si86": 3.19, "O149–Si86": 3.43, "O109–Ti78": 2.33, "O114–Ti73": 2.35}, "bonded_neighbours_Å": {"Ti73": "O114 2.35, 8 Si at 2.58 to 2.83", "Ti78": "O109 2.33, 8 Si at 2.61 to 2.86", "Si86": "Si64 2.37, Si90 2.57, Si96 2.65, Ti54 2.54, Ti80 2.60, Ti78 2.73, Ti73 2.83", "Si97": "H150 1.46, O109 1.69, O114 1.69, C100 1.86", "O109": "C108 1.45, Si97 1.69, Ti78 2.33", "O114": "C113 1.45, Si97 1.69, Ti73 2.35", "O149": "H151 0.96, Ti80 1.87", "H150": "Si97 1.46"}, "loewdin_charges_e": {"Ti73": 0.66, "Ti78": 0.66, "Si86": -0.18, "Si97": 1.33, "O109": -0.57, "O114": -0.57, "O149": -0.72, "H150": -0.07, "mean of all atoms": 0.06}, "work_function_eV": 2.73, "dipole_e_Å": 0.98, "other_bonds_since_the_reactants": "Ti80–O149 formed"}, {"state": "the surface after the step", "is": "a minimum", "lengths_Å": {"O149–Si86": 3.44}, "bonded_neighbours_Å": {"Ti73": "8 Si at 2.54 to 2.76", "Ti78": "8 Si at 2.55 to 2.87", "Si86": "Si64 2.53, Si90 2.63, Si89 2.69, Si96 2.72, Ti54 2.55, Ti78 2.71, Ti73 2.72, Ti80 2.80", "O149": "H151 0.96, Ti80 1.85"}, "loewdin_charges_e": {"Ti73": 0.59, "Ti78": 0.6, "Si86": -0.16, "O149": -0.71, "mean of all atoms": 0.07}, "work_function_eV": 3.25, "dipole_e_Å": 0.53, "other_bonds_since_the_reactants": "Ti80–O149 and Si86–Si89 formed"}, {"state": "the leaving gas", "is": "a molecule of SiC₅H₁₄O₂", "lengths_Å": {"H150–Si97": 1.48}, "bonded_neighbours_Å": {"Si97": "H150 1.48, O109 1.64, O114 1.64, C100 1.86", "O109": "C108 1.42, Si97 1.64", "O114": "C113 1.42, Si97 1.64", "H150": "Si97 1.48"}, "loewdin_charges_e": {"Si97": 1.44, "O109": -0.6, "O114": -0.6, "H150": -0.14, "mean of all atoms": 0.04}, "homo_lumo_gap_eV": {"r²SCAN+rVV10": 6.64}}], "vibrations_at_its_top": {"method": "r²SCAN+rVV10, harmonic, with imaginary wavenumbers written as negative", "moving_atoms": "C5H15O3Si", "zero_point_energy_less_the_reactants_eV": -0.05, "wavenumbers_per_cm": [3768, 3125, 3106, 3095, 3088, 3087, 3072, 3035, 3026, 3011, 3002, 3001, 2997, 2975, 1507, 1493, 1488, 1487, 1483, 1481, 1477, 1464, 1461, 1435, 1393, 1364, 1328, 1317, 1231, 1210, 1194, 1190, 1164, 1162, 1075, 1044, 1035, 994, 985, 971, 881, 811, 726, 683, 644, 618, 592, 486, 443, 432, 401, 356, 342, 334, 305, 292, 263, 236, 203, 194, 164, 154, 148, 144, 134, 114, 101, 86, 73, 62, 58, -1087]}, "positions_Å": {"the saddle": "Ti73 0.36 2.32 12.53; Ti78 -3.91 0.81 12.54; Ti80 -0.43 -2.38 12.51; Si86 -1.29 0.04 12.34; Si97 -1.49 0.76 15.01; C98 0.76 -0.51 17.10; C99 -0.09 0.66 17.56; C100 -1.48 0.76 16.91; H101 1.67 -0.60 17.69; H102 0.21 -1.46 17.18; H103 1.07 -0.39 16.05; H104 -0.22 0.60 18.65; H105 0.47 1.59 17.38; H106 -2.07 -0.12 17.19; H107 -2.01 1.62 17.33; C108 -4.02 1.86 15.47; O109 -3.15 1.08 14.62; H110 -5.03 1.78 15.07; H111 -4.00 1.46 16.48; H112 -3.71 2.91 15.47; C113 -0.51 3.33 15.41; O114 -0.50 2.12 14.60; H115 -1.27 4.02 15.03; H116 -0.71 3.09 16.45; H117 0.48 3.79 15.32; O149 -0.50 -2.06 14.50; H150 -0.88 -0.90 14.66; H151 0.33 -2.15 15.00", "the surface after the step": "Ti73 0.44 2.35 12.42; Ti78 -4.02 0.78 12.40; Ti80 -0.46 -2.34 12.63; Si86 -1.36 0.30 12.43; O149 -0.33 -2.27 14.47; H151 -0.20 -2.98 15.10"}}, {"sort": "the group's removal with the co-reactant", "equation": "C₅H₁₃O₂Si* + H₂O → C₅H₁₄O₃Si + H*", "reacting_bonds": {"where_the_path's_search_began": "with its hydrogen going to a Si atom bonded to four Si and four Ti, for the first molecule that was tried", "bonds_to_form": ["Si97–O149"], "bonds_to_break": ["O149–H150", "Si97–Si86"], "pairs_that_the_search_drew_together": ["H150–Si86"], "bonds_free_to_break_or_stay": ["O109–Ti78", "O114–Ti73"]}, "outcome": "4 saddles were found on the path.", "doubts": ["Some of these results are doubtful; see the notes after them."], "values": [{"quantity": "barrier, from the bound molecule to the highest saddle", "eV": {"r²SCAN+rVV10": 1.0, "optB88-vdW": 1.0, "rev-vdW-DF2": 0.93, "RPBE": 1.22}, "agreement": "The slab's 3 methods with dispersion span 0.07 eV, or 7% of r²SCAN+rVV10's value."}, {"quantity": "energy of the highest saddle, from the reactants apart", "eV": {"r²SCAN+rVV10": 0.09, "optB88-vdW": 0.14, "rev-vdW-DF2": 0.13, "RPBE": 0.67}, "agreement": "The slab's 3 methods with dispersion agree on the sign, and span 0.05 eV, about a value near zero. RPBE, without dispersion, has the same sign as r²SCAN+rVV10."}, {"quantity": "reaction energy with all the products on the surface, from the reactants apart", "eV": {"r²SCAN+rVV10": -0.88, "optB88-vdW": -0.81, "rev-vdW-DF2": -0.72, "RPBE": -0.23}, "agreement": "The slab's 3 methods with dispersion agree on the sign, and span 0.16 eV, or 18% of r²SCAN+rVV10's value. RPBE, without dispersion, has the same sign as r²SCAN+rVV10."}, {"quantity": "reaction energy with the by-product in the gas, from the reactants apart", "eV": {"r²SCAN+rVV10": 0.74, "optB88-vdW": 0.93, "rev-vdW-DF2": 0.8, "RPBE": -0.79}, "agreement": "The slab's 3 methods with dispersion agree on the sign, and span 0.19 eV, or 26% of r²SCAN+rVV10's value. RPBE, without dispersion, has the opposite sign to r²SCAN+rVV10."}, {"quantity": "desorption energy of the by-product, which includes the surface's relaxation afterwards, with no barrier searched for", "eV": {"r²SCAN+rVV10": 1.62, "optB88-vdW": 1.74, "rev-vdW-DF2": 1.51, "RPBE": -0.56}, "agreement": "The slab's 3 methods with dispersion agree on the sign, and span 0.23 eV, or 14% of r²SCAN+rVV10's value. RPBE, without dispersion, has the opposite sign to r²SCAN+rVV10."}], "notes": ["Where two minima follow each other on the path, the saddle between them wasn't located. They can differ in conformation or in bonding."], "states": [{"state": "saddle 1", "is": "a saddle", "energy_eV": 0.09, "lengths_Å": {"Si97–O149": 3.15, "O149–H150": 1.35, "Si97–Si86": 2.42, "H150–Si86": 1.84, "O109–Ti78": 4.14, "O114–Ti73": 2.1}, "angles_deg": {"H150–O149–Si97": 35, "Si86–Si97–O149": 67}, "imaginary_wavenumber_per_cm": 1197, "bonded_neighbours_Å": {"Ti73": "O114 2.10, 8 Si at 2.61 to 2.88", "Ti78": "O149 2.03, H150 2.06, 8 Si at 2.60 to 2.89", "Si86": "H150 1.84, Si97 2.42, Si90 2.63, Si64 2.78, Si89 2.80, Ti54 2.64, Ti73 2.73, Ti78 2.79, Ti80 2.84", "Si97": "O109 1.64, O114 1.71, C100 1.89, Si86 2.42", "O109": "C108 1.41, Si97 1.64", "O114": "C113 1.43, Si97 1.71, Ti73 2.10", "O149": "H151 0.97, Ti78 2.03", "H150": "Si86 1.84, Ti78 2.06"}, "loewdin_charges_e": {"Ti73": 0.64, "Ti78": 0.71, "Si86": -0.17, "Si97": 1.21, "O109": -0.58, "O114": -0.54, "O149": -0.69, "H150": 0.15, "mean of all atoms": 0.06}, "work_function_eV": 2.84, "dipole_e_Å": 0.87}, {"state": "the path's end", "is": "a minimum", "energy_eV": -0.88, "lengths_Å": {"Si97–O149": 1.83, "O149–H150": 2.25, "Si97–Si86": 3.1, "H150–Si86": 1.66, "O109–Ti78": 4.02, "O114–Ti73": 2.16}, "bonded_neighbours_Å": {"Ti73": "O114 2.16, 8 Si at 2.64 to 2.87", "Ti78": "O149 2.14, 8 Si at 2.60 to 2.88", "Si86": "H150 1.66, Si64 2.43, Si90 2.54, Si96 2.64, Ti54 2.54, Ti80 2.56, Ti78 2.82, Ti73 2.87", "Si97": "H150 1.57, O109 1.65, O114 1.80, O149 1.83, C100 1.88", "O109": "C108 1.41, Si97 1.65", "O114": "C113 1.44, Si97 1.80, Ti73 2.16", "O149": "H151 0.97, Si97 1.83, Ti78 2.14", "H150": "Si97 1.57, Si86 1.66"}, "loewdin_charges_e": {"Ti73": 0.7, "Ti78": 0.69, "Si86": -0.01, "Si97": 1.47, "O109": -0.57, "O114": -0.56, "O149": -0.72, "H150": -0.17, "mean of all atoms": 0.06}, "work_function_eV": 2.94, "dipole_e_Å": 0.79, "other_bonds_since_the_reactants": "Ti78–O149 and Si97–H150 formed"}, {"state": "the surface after the step", "is": "a minimum", "lengths_Å": {"H150–Si86": 1.67}, "bonded_neighbours_Å": {"Ti73": "8 Si at 2.54 to 2.95", "Ti78": "H150 1.97, 8 Si at 2.57 to 2.91", "Si86": "H150 1.67, Si64 2.54, Si96 2.61, Si90 2.63, Ti54 2.59, Ti78 2.61, Ti80 2.64, Ti73 2.95", "H150": "Si86 1.67, Ti78 1.97"}, "loewdin_charges_e": {"Ti73": 0.6, "Ti78": 0.61, "Si86": -0.04, "H150": -0.15, "mean of all atoms": 0.07}, "work_function_eV": 3.23, "dipole_e_Å": 0.55, "other_bonds_since_the_reactants": "Ti78–H150 formed"}], "notes_on_the_results": {"doubts": ["The path's start lies 0.42 eV above the adsorbed complex. No path up to it was converged, so a higher saddle may lie there.", "By intermediate 1, Si82–Si94 parted too. The energies include that."]}}], "rates": {"about": "Rates are by transition-state theory, from each named method's energies on r²SCAN+rVV10's structures, with a value for each temperature. The spread is the range of the methods' logarithms. rev-vdW-DF2 and optB88-vdW are close kin, so their agreement shows little. Gases are ideal, with their translation, rigid rotation, symmetry number and spin. Calculated vibrations are r²SCAN+rVV10's harmonic ones, of the whole molecule and of the surface's light atoms that it engages. A small imaginary one counts as real, and any under 50 cm⁻¹ is raised to that. Estimated vibrations come from a rule of ours, which turns a gas's rigid motions into soft vibrations and is fitted to calculated ones, so their prefactors are only typical ones. On 919 calculated states, most of them outside that fit, it misses the free energy's thermal part by 12% on average (about 13-fold in a rate at 280 °C), and by far more with bulky ligands, so it's shifted to match a like calculated state where there is one. Every site is taken to cover 0.2 nm², to match the calculated one, to ignore its neighbours and to trap each molecule that strikes it while it's empty. Desorption follows from that by detailed balance. “At once” marks a constant over kT/h, about 10¹³ s⁻¹, where this theory fails and no spread is given. A reaction's rate is how fast an unreacted site is converted for good, if that were its only reaction. A layer's group that leaves as a molecule counts as lost only once it's in the gas. The rate includes the wait for a molecule, so it can't exceed the collisions, and methods that all reach that limit may still differ on the barrier. Tunnelling, other conformers and a weakly bound molecule's free gliding are left out, so the spread isn't the whole error. These are single steps on an ideal face, and not rates of growth.", "celsius": [150, 250, 350, 450], "gas_pressure_Pa": 10, "log10_collisions_with_a_site_per_second": [4.8, 4.7, 4.7, 4.7], "the_whole_molecule": {"vibrations": "calculated", "entropy_of_adsorption_J_per_mol_K_at_250_C_and_1_bar": -139, "desorption": {"log10_prefactor_per_second_at_250_C": 15.8, "arrhenius_activation_energy_eV_at_250_C": {"r²SCAN+rVV10": 0.81, "rev-vdW-DF2": 0.7, "optB88-vdW": 0.76}, "log10_rate_constant_per_second": {"r²SCAN+rVV10": [6.1, 7.9, 9.2, 10.1], "rev-vdW-DF2": [7.4, 9.0, 10.1, 10.8], "optB88-vdW": [6.7, 8.4, 9.6, 10.4], "spread": [1.3, 1.1, 0.9, 0.7]}}, "log10_share_of_sites_taken_if_it_did_not_react": {"r²SCAN+rVV10": [-1.3, -3.2, -4.5, -5.4], "rev-vdW-DF2": [-2.6, -4.2, -5.4, -6.1], "optB88-vdW": [-1.9, -3.7, -4.9, -5.8], "spread": [1.3, 1.0, 0.9, 0.7]}}, "reactions": [{"equation": "C₅H₁₃O₂Si* + H₂O → C₅H₁₄O₂Si + OH*", "vibrations": "calculated", "over_its_transition_state_from_the_bound_molecule": {"log10_prefactor_per_second_at_250_C": 12.3, "arrhenius_activation_energy_eV_at_250_C": {"r²SCAN+rVV10": 0.61, "rev-vdW-DF2": 0.51, "optB88-vdW": 0.5}, "log10_rate_constant_per_second": {"r²SCAN+rVV10": [5.0, 6.4, 7.4, 8.1], "rev-vdW-DF2": [6.3, 7.5, 8.2, 8.8], "optB88-vdW": [6.3, 7.5, 8.3, 8.8], "spread": [1.3, 1.1, 0.9, 0.7]}}, "log10_reverse_rate_constant_per_second": {"r²SCAN+rVV10": [4.1, 5.6, 6.7, 7.4], "rev-vdW-DF2": [5.1, 6.4, 7.3, 8.0], "optB88-vdW": [3.9, 5.4, 6.5, 7.3], "spread": [1.2, 1.0, 0.8, 0.7]}, "desorption_of_its_by_product": {"log10_prefactor_per_second_at_250_C": 20.7, "arrhenius_activation_energy_eV_at_250_C": {"r²SCAN+rVV10": 1.4, "rev-vdW-DF2": 1.28, "optB88-vdW": 1.53}, "log10_rate_constant_per_second": {"r²SCAN+rVV10": [4.0, 7.2, 9.3, 10.9], "rev-vdW-DF2": [5.4, 8.3, 10.3, 11.7], "optB88-vdW": [2.4, 5.9, 8.3, 10.0], "spread": [3.0, 2.4, 2.0, 1.7]}}, "log10_chance_that_a_colliding_molecule_reacts_before_it_leaves": {"r²SCAN+rVV10": [-1.4, -1.5, -1.8, -2.0], "rev-vdW-DF2": [-1.3, -1.5, -1.8, -2.0], "optB88-vdW": [-1.8, -1.1, -1.4, -1.6], "spread": [0.5, 0.4, 0.4, 0.4]}, "log10_rate_per_site_per_second_if_it_were_the_only_reaction": {"r²SCAN+rVV10": [3.3, 3.2, 2.9, 2.7], "rev-vdW-DF2": [3.5, 3.2, 2.9, 2.7], "optB88-vdW": [2.3, 3.6, 3.3, 3.1], "spread": [1.2, 0.4, 0.4, 0.4]}}, {"equation": "C₅H₁₃O₂Si* + H₂O → C₅H₁₄O₃Si + H*", "vibrations": "calculated and estimated", "over_its_transition_state_from_the_bound_molecule": {"log10_prefactor_per_second_at_250_C": 12.9, "log10_rate_constant_per_second": {"r²SCAN+rVV10": [3.1, 4.9, 6.2, 7.1], "rev-vdW-DF2": [3.9, 5.6, 6.8, 7.6], "optB88-vdW": [3.0, 4.9, 6.2, 7.1], "spread": [0.9, 0.7, 0.6, 0.5]}}, "log10_rate_per_site_per_second_if_it_were_the_only_reaction": {"r²SCAN+rVV10": [0.8, 1.6, 1.7, 1.7], "rev-vdW-DF2": [0.1, 1.2, 1.4, 1.5], "optB88-vdW": [-1.5, 0.4, 1.2, 1.4], "spread": [2.3, 1.2, 0.5, 0.3]}}]}, "notes_on_the_results": {"doubts": ["This four-layer slab takes a slight (2×1) distortion, which is calculated and not a measured one."]}, "run_times": ["r²SCAN+rVV10 relaxation, with the learned potential PET-MAD choosing the steps, 11 runs (128 to 151 atoms): 154 to 1,190 s each on 16 vCPUs (AMD EPYC, Intel Xeon).", "r²SCAN+rVV10 single point, with a search for lower electronic states, 24 runs (128 to 151 atoms): 746 to 3,189 s each on 16 vCPUs (AMD EPYC, Intel Xeon).", "r²SCAN+rVV10 relaxation of a molecule in the DFT code, with the learned potential PET-MAD choosing the steps, 3 runs (3 to 23 atoms): 14 to 91 s each on 8 vCPUs (AMD EPYC, Intel Xeon).", "r²SCAN+rVV10 single point of a molecule in the DFT code, with a search for lower electronic states, 3 runs (3 to 23 atoms): 15 to 130 s each on 8 vCPUs (AMD EPYC, Intel Xeon).", "search for the step's paths with the learned potential PET-MAD and D3(BJ), 2 runs (151 atoms): 4,599 to 12,931 s each on 32 vCPUs (Intel Xeon).", "r²SCAN+rVV10 search for saddles and their ends in the DFT code, with the learned potential PET-MAD choosing the steps, 3 runs (151 atoms): 2,271 to 8,587 s each on 16 vCPUs (AMD EPYC, Intel Xeon).", "anneals by molecular dynamics, and relaxations with a learned potential, and not DFT, 2 runs (128 to 129 atoms): 58 to 65 s each on one shared H100.", "rev-vdW-DF2 single point of a molecule in the DFT code, with a search for lower electronic states, 3 runs (3 to 23 atoms): 9 to 122 s each on 8 vCPUs (AMD EPYC, Intel Xeon).", "optB88-vdW single point of a molecule in the DFT code, with a search for lower electronic states, 3 runs (3 to 23 atoms): 16 to 184 s each on 8 vCPUs (AMD EPYC, Intel Xeon).", "RPBE single point of a molecule in the DFT code, with a search for lower electronic states, 3 runs (3 to 23 atoms): 6 to 73 s each on 8 vCPUs (AMD EPYC, Intel Xeon).", "rev-vdW-DF2 single point, with a search for lower electronic states (148 atoms): 939 s on 16 vCPUs (Intel Xeon).", "optB88-vdW single point, with a search for lower electronic states (148 atoms): 555 s on 16 vCPUs (Intel Xeon).", "RPBE single point, with a search for lower electronic states (148 atoms): 334 s on 16 vCPUs (AMD EPYC).", "rev-vdW-DF2 single points on 4 structures in the DFT code, with a search for lower electronic states (151 atoms): 1,406 s on 16 vCPUs (AMD EPYC).", "optB88-vdW single points on 4 structures in the DFT code, with a search for lower electronic states (151 atoms): 1,392 s on 16 vCPUs (AMD EPYC).", "RPBE single points on 4 structures in the DFT code, with a search for lower electronic states (151 atoms): 1,981 s on 16 vCPUs (AMD EPYC).", "rev-vdW-DF2 single points on 7 structures in the DFT code, with a search for lower electronic states (151 atoms): 4,365 s on 16 vCPUs (Intel Xeon).", "optB88-vdW single points on 7 structures in the DFT code, with a search for lower electronic states (151 atoms): 7,479 s on 16 vCPUs (Intel Xeon).", "RPBE single points on 7 structures in the DFT code, with a search for lower electronic states (151 atoms): 7,312 s on 16 vCPUs (Intel Xeon).", "r²SCAN+rVV10 force constants by finite differences in the DFT code, 14 runs (129 to 151 atoms): 486 to 6,996 s each on 16 vCPUs (AMD EPYC, Intel Xeon).", "r²SCAN+rVV10 force constants by finite differences in the DFT code, 2 runs (3 to 22 atoms): 57 to 1,069 s each on 8 vCPUs (AMD EPYC)."]}